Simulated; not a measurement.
{"formula": "Ba2AcNbO6", "space_group": "R-3", "property": "spin–orbit splittings at the band edges", "method": {"name": "r²SCAN with spin–orbit coupling", "program": "dft", "known_error": "In our tests on 11 semiconductors with no atom heavier than tellurium, r²SCAN's split-off energies were typically 5% under the measured ones (in Carrier and Wei, arXiv:cond-mat/0403409), while its gaps are usually too narrow, and its spin splittings have had only one test against measurement (Sakano et al., arXiv:1205.3005)."}, "notes": ["The bands, and so the gap, were made self-consistent with spin–orbit coupling, with no atom moved.", "The crystal has an inversion, which with time reversal keeps every level twofold, so no band's spins are split.", "Coordinates of k are in the reciprocal axes of the conventional cell.", "The remaining notes are on the crystal's structure and ground state.", "In a wide-gap oxide of Ti, V, Nb, Ta, Mo or W, the gap in r²SCAN is typically 0 to 15% below the measured edge of absorption, by our tests.", "With spin–orbit coupling a gap in r²SCAN is usually too narrow, so it needn't be nearer the real one than the gap without."], "values": {"r²SCAN_gap_without_the_coupling_eV": 3.73, "r²SCAN_gap_with_the_coupling_eV": 3.61, "valence_top_at": "near k = (0.25, 0.48, 0.35)", "conduction_bottom_at": "zone-boundary point k = (0, 0.5, 1)", "valence_spin_splitting_meV": 0, "valence_spin_splitting_coefficient_α_eV_Å": 0, "conduction_spin_splitting_meV": 0, "conduction_spin_splitting_coefficient_α_eV_Å": 0}, "structure": {"cell": {"a": 6.256, "c": 14.855}, "sites": [["Ba", "6c", 0, 0, 0.2554], ["Ac", "3a", 0, 0, 0], ["Nb", "3b", 0, 0, 0.5], ["O", "18f", 0.0425, 0.4485, 0.2447]], "relaxed_in": "r²SCAN", "starting_structure": "a guess, made by putting other elements into another crystal's structure, and relaxing or resizing it with learned potentials"}, "ground_state": {"method": "r²SCAN", "program": "dft", "energy_above_hull_meV_per_atom": 15, "magnetic_order": "none"}, "notes_on_the_results": {"notes": ["Without the coupling, neither edge is a threefold level that lies clear of the other bands, so no split-off energy is given."]}, "run_times": {"this_property": ["r²SCAN+SOC single point with band energies (10 atoms, 4×4×4 k-mesh, with a search for the band edges over many further k-points): 73 s on 16 vCPUs (AMD EPYC)."]}}